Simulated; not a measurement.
{"formula": "Zn2InGa2", "space_group": "P4/mbm", "property": "relaxed structure and formation energy", "method": {"name": "r²SCAN", "program": "dft", "known_error": "On alloys and other crystals with few anions or none in our tests, it missed measured formation enthalpies by 0.05 eV per atom and volumes by 1.5% on average. Its competing phases and elements may have used any of our builds. Put on one zero, their energies agreed within 0.13 meV per atom in nine of ten, but about one magnetic run in fifty ended in another state."}, "notes": ["DFT took every step of the relaxation. No distortion of lower symmetry was looked for, except any that an order of spins or orbitals brings, so the crystal may be unstable against one.", "The hull is built from a list of measured and predicted phases of these elements, in the same method. Most of those were relaxed by a learned potential and then loosely by DFT, which in a few left the potential's cell as it was.", "The states at the Fermi level are averaged over about 0.1 eV.", "The formation energy is relative to hcp Zn, tetragonal In and α-Ga.", "Our list of phases has no other structure of this formula, so none was compared."], "caution": "Some of these results are doubtful; see the notes after them.", "structure": {"cell": {"a": 7.762, "c": 3.06}, "sites": [["Zn", "4g", 0.1212, 0.6212, 0], ["In", "2a", 0, 0, 0], ["Ga", "4h", 0.3236, 0.8236, 0.5]], "relaxed_in": "r²SCAN", "before_relaxation": {"source": "a calculated one from the Alexandria database", "space_group": "P4/mbm", "cell": {"a": 7.794, "c": 3.187}, "sites": [["Zn", "4g", 0.1219, 0.6219, 0], ["In", "2a", 0, 0, 0], ["Ga", "4h", 0.3248, 0.8248, 0.5]]}}, "values": {"formation_energy_eV_per_atom": 0.13, "energy_above_hull_meV_per_atom": 134, "cohesive_energy_eV_per_atom": 2.07, "band_gap_eV": 0.0, "states_at_fermi_level_per_eV_per_atom": 0.39, "unenhanced_sommerfeld_coefficient_mJ_per_K2_per_mol_of_atoms": 0.92, "density_g_per_cm3": 6.94, "volume_Å3_per_atom": 18.43, "magnetic_order": "none", "dimensions_of_bonding": 3, "is_polar": false, "nearest_neighbours_Å": {"Zn–Zn": 2.66, "Zn–Ga": 2.7, "In–In": 3.06}, "neighbours": {"Zn": "3 Zn (1 at 2.66 and 2 at 3.06 Å), 6 Ga (2 at 2.70 and 4 at 2.80 Å) and 2 In at 3.09 Å", "In": "2 In at 3.06 Å, 4 Zn at 3.09 Å and 8 Ga at 3.24 Å", "Ga": "6 Zn (2 at 2.70 and 4 at 2.80 Å), 2 Ga at 3.06 Å and 4 In at 3.24 Å"}, "lowest_mixture_of_other_formulas": [{"formula": "Ga", "share_of_atoms": 0.4}, {"formula": "ZnIn2", "space_group": "Fm-3m", "share_of_atoms": 0.3, "formation_energy_eV_per_atom": -0.011, "structure_is_from": "Alexandria"}, {"formula": "Zn", "share_of_atoms": 0.3}], "energy_above_that_mixture_meV_per_atom": 134, "lower_form_from_a_second_start": {"space_group": "P4/mbm", "cell": {"a": 8.19, "c": 2.773}, "sites": [["Zn", "4g", 0.1485, 0.6485, 0], ["In", "2a", 0, 0, 0], ["Ga", "4h", 0.3534, 0.8534, 0.5]]}}, "notes_on_the_results": {"notes": ["Started from a learned potential's guess instead, DFT relaxes the crystal into another form, with space group P4/mbm and 18.60 Å³ per atom, which is 6 meV per atom lower, and which the energy above the hull doesn't count.", "Neighbours in that form: Zn has 6 Ga (2 at 2.75 and 4 at 2.79 Å), 2 Zn at 2.77 Å and 2 In at 3.13 Å. In has 2 In at 2.77 Å (180° apart), 4 Zn at 3.13 Å and 8 Ga at 3.43 Å. Ga has 6 Zn (2 at 2.75 and 4 at 2.79 Å), 2 Ga at 2.77 Å and 4 In at 3.43 Å [1 more Ga at 3.40 Å].", "The other values and the later notes are of the crystal, and not of that form.", "No lower state came from starting with parallel spins."]}, "run_times": {"relaxation_and_ground_state": ["The learned potential PET-MAD, first guess at the structure, which DFT may not use (10 atoms): 17 s on 4 vCPUs (AMD EPYC).", "r²SCAN single point, 9 runs (10 atoms): from 13 s (162 k-points, light settings) to 27 s (500 k-points) on 4 vCPUs (Intel Xeon), summing to 3.0 min.", "r²SCAN relaxation, 4 runs (10 atoms): from 11 s (500 k-points, 8 steps) to 23 s (275 k-points, 13 steps) on 16 vCPUs, summing to 66 s.", "r²SCAN relaxation, 2 runs (10 atoms): 25 s (80 k-points, 7 steps) and 63 s (192 k-points, 14 steps) on 4 vCPUs (Intel Xeon).", "r²SCAN single point with band energies (10 atoms, 252 k-points, bands at 140 k-points): 14 s on 16 vCPUs (Intel Xeon).", "Together these used 40 vCPU-minutes."]}}